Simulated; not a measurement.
{"formula": "C5H7N2O3PZn", "space_group": "P2_1/c", "property": "orbital make-up of the electronic states", "method": {"name": "r²SCAN+rVV10, with Löwdin's projections of the states", "program": "our DFT code", "known_error": "In our tests on 61 crystals, our DFT code and VASP agreed within 0.05 eV on a centre and 1 point on a share nine times in ten, but another choice of orbitals often changes a share by 10 to 60% of itself, and typically moves a centre by 0.1 eV, or by 0.3 for an early metal's d and 0.7 for a metal's p."}, "notes": ["Our DFT code projects the states on free atoms' orbitals, made orthogonal by Löwdin's method, and our own script averages over energy, so counts and shares are approximate.", "A shell's centre is the mean energy of the middle 80% of its filled states, over all its element's atoms, and its marks are the means around their 10% and 90% points. Its count includes its share of the bonds, so a formally empty shell has one too.", "In our tests against measurement (in arXiv:1505.05245 and arXiv:2007.11150), r²SCAN put the d states of Zn and Cd 1.6 to 3.2 eV too high.", "Energies are from the valence-band top, and states are counted down to −12 eV, or −17 for Zn 3d. A shell may have gaps between its marks, so its centre is a mean and needn't be a level. Weight in a distant band can pull a mark far out, and the centre too.", "The shares of the highest filled and the lowest empty state are means over any states that are degenerate with them. Those within 0.3 eV can differ, since a flatter band nearby can outweigh that state.", "The rest of the states lies in shells that aren't named, such as most elements' outer s, or in no orbital, as between the atoms. Most metals' empty p shells aren't projected on, so their neighbours' counts and shares take in part of that weight.", "The remaining notes are on the crystal's structure and ground state.", "The gap in r²SCAN+rVV10 is typically 20 to 30% too narrow, by our tests."], "caution": "Some of these results are doubtful; see the notes after them.", "values": {"filled_shells": {"Zn 3d": {"electrons_per_atom": 9.9, "centre_eV": -4.88, "lower_mark_eV": -6.4, "upper_mark_eV": -2.7}, "C 2p": {"electrons_per_atom": 2.8, "centre_eV": -5.34, "lower_mark_eV": -10.1, "upper_mark_eV": -1.5}, "P 3p": {"electrons_per_atom": 1.5, "centre_eV": -6.08, "lower_mark_eV": -8.1, "upper_mark_eV": -3.4}, "O 2p": {"electrons_per_atom": 5.1, "centre_eV": -3.55, "lower_mark_eV": -7.2, "upper_mark_eV": -1.4}, "N 2p": {"electrons_per_atom": 3.9, "centre_eV": -5.23, "lower_mark_eV": -10.0, "upper_mark_eV": -0.8}, "H 1s": {"electrons_per_atom": 0.7, "centre_eV": -6.29, "lower_mark_eV": -10.1, "upper_mark_eV": -2.6}}, "shares_within_0.3_eV_of_the_valence_band_top_percent": {"C 2p": 52, "N 2p": 45, "O 2p": 1, "the rest": 2}, "shares_within_0.3_eV_of_the_conduction_band_bottom_percent": {"C 2p": 73, "N 2p": 20, "the rest": 6}, "shares_of_the_highest_filled_state_percent": {"C 2p": 53, "N 2p": 44, "O 2p": 1, "the rest": 1}, "shares_of_the_lowest_empty_state_percent": {"C 2p": 72, "N 2p": 22, "the rest": 6}}, "structure": {"cell": {"a": 11.097, "b": 6.963, "c": 10.226, "beta": 111.78}, "sites": [["Zn", "4e", 0.1277, 0.0329, 0.2071], ["C", "4e", 0.2458, 0.6637, 0.1599], ["C", "4e", 0.3467, 0.5266, 0.1944], ["C", "4e", 0.3643, 0.6629, 0.862], ["C", "4e", 0.4562, 0.5512, 0.3127], ["C", "4e", 0.4658, 0.7096, 0.4006], ["P", "4e", 0.1494, 0.122, 0.9083], ["O", "4e", 0.0378, 0.0372, 0.7848], ["O", "4e", 0.1099, 0.165, 0.0342], ["O", "4e", 0.208, 0.199, 0.3688], ["N", "4e", 0.1412, 0.6459, 0.0405], ["N", "4e", 0.2567, 0.6817, 0.744], ["H", "4e", 0.0582, 0.7216, 0.0232], ["H", "4e", 0.1307, 0.5203, -0.012], ["H", "4e", 0.2498, -0.0146, 0.953], ["H", "4e", 0.3343, 0.096, 0.6257], ["H", "4e", 0.3655, 0.537, 0.9247], ["H", "4e", 0.4498, 0.2323, 0.0043], ["H", "4e", 0.4661, 0.5534, 0.6613]], "relaxed_in": "r²SCAN+rVV10", "starting_structure": "a measured one from the Crystallography Open Database"}, "ground_state": {"method": "r²SCAN+rVV10", "program": "our DFT code", "energy_above_hull_meV_per_atom": 146, "magnetic_order": "none"}, "notes_on_the_results": {"notes": ["What a shell has below the lowest energy that is counted, as in the 2s bands of N, O and F, is left out, so its count can be short. That limit may run through a band here, so the marks and centres of C 2p and H 1s may depend on it.", "The remaining notes are on the crystal's structure and ground state.", "Its volume ends 6% smaller than in the measured structure from which it began. The calculation leaves out thermal and zero-point expansion."]}, "run_times": {"this_property": ["Our DFT code, r²SCAN+rVV10 single point with density of states (76 atoms, 36 k-points, 288-point k-mesh for the density of states): 3.0 min on 16 vCPUs (AMD EPYC)."]}}